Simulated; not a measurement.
{"formula": "Hf2ZrMn9", "space_group": "R-3m", "property": "magnetic ground state among collinear orders", "method": {"name": "r²SCAN", "program": "dft", "known_error": "On metals of V to Ni other than oxides and halides in our tests, it told rightly whether a magnet has a net moment or is an antiferromagnet in 82 of 96, made strong magnets' net moments 14% too large on average, and gave moments to 13 of 22 that have no magnetic order. Its competing phases and elements may have used any of our builds. Put on one zero, their energies agreed within 0.13 meV per atom in nine of ten, but about one magnetic run in fifty ended in another state."}, "notes": ["The moments are spins alone, and a site's is that within a sphere whose radius is about 0.4 of its atom's shortest bond.", "A label such as Mn1 counts that element's sites, in the structure's order.", "The values with spin–orbit coupling rest on a further run, with no atom moved and the spins started along c. All the others leave it out.", "Plain r²SCAN's moments in the antiferromagnetic metals that we tested were about right where the measured ones are large, but 1 to 2 μB too high where those are about 2 μB or less. Plain r²SCAN also gives moments, small or large, to many metals that have no magnetic order.", "r²SCAN's large moments on Mn made several metals' volumes over 5% too large in our tests."], "caution": "Some of these results are doubtful; see the notes after them.", "values": {"magnetic_order": "antiferromagnetic", "kind_of_order_is_decided_in_this_method": true, "net_moment_μB_per_formula_unit": 0.0, "site_moments_μB": {"Hf": [0.19, -0.19], "Mn1": [2.99, -2.99], "Mn2": [3.36, -3.36], "Mn3": [3.2, -3.2, 3.03, -3.03]}, "with_spin_orbit": {"sizes_of_spin_moments_μB": {"Hf": 0.19, "Mn": {"from": 2.99, "to": 3.36}}}, "without_it_on_the_same_k_points": {"sizes_of_spin_moments_μB": {"Hf": 0.19, "Mn": {"from": 2.99, "to": 3.36}}}, "list_of_orders": [{"order": "the ground state's order (spins opposed in 2/3 of the Mn3–Mn3 pairs at 2.51 Å, all of the Mn1–Mn3 pairs at 2.51 Å, all of the Mn2–Mn3 pairs at 2.52 Å and 1/3 of the Mn2–Mn2 pairs at 2.98 Å)", "energy_meV_per_magnetic_atom": -227}, {"order": "spins opposed in none of the Mn3–Mn3 pairs at 2.51 Å, all of the Mn1–Mn3 pairs at 2.51 Å, all of the Mn2–Mn3 pairs at 2.52 Å and none of the Mn2–Mn2 pairs at 2.98 Å", "energy_meV_per_magnetic_atom": -174}, {"order": "spins opposed in 2/3 of the Mn3–Mn3 pairs at 2.51 Å, 2/3 of the Mn1–Mn3 pairs at 2.51 Å, 2/3 of the Mn2–Mn3 pairs at 2.52 Å and 2/3 of the Mn2–Mn2 pairs at 2.98 Å", "energy_meV_per_magnetic_atom": -172}, {"order": "parallel spins on Mn1, Mn2 and Mn3 with Hf and Zr opposed", "energy_meV_per_magnetic_atom": 0}]}, "structure": {"cell": {"a": 5.157, "c": 24.451}, "sites": [["Hf", "6c", 0, 0, 0.1399], ["Zr", "3a", 0, 0, 0], ["Mn", "3b", 0, 0, 0.5], ["Mn", "6c", 0, 0, 0.3365], ["Mn", "18h", 0.1621, 0.8379, 0.2483]], "relaxed_in": "r²SCAN", "starting_structure": "a calculated one from the Alexandria database"}, "ground_state": {"method": "r²SCAN", "program": "dft", "energy_above_hull_meV_per_atom": 52}, "notes_on_the_results": {"notes": ["By their coarse meshes of k-points, the list's energies can be several meV off.", "Spins are opposed in 2/3 of the Mn3–Mn3 pairs at 2.51 Å and in all of the Mn1–Mn3 pairs at 2.51 Å.", "This is the lowest state found from 66 collinear starts. The list's distances and energies, per Mn, are from rougher runs with fewer k-points, on one structure close to the final one. With the two compared states relaxed and with the full k-points, this state lies 180 meV per Mn below the state whose large Mn spins are parallel. The list leaves out further states, from −171 up.", "In its magnetic order, a distortion strains the crystal by up to 1.3% and shifts atoms by up to 0.09 Å, which is averaged out in the structure that is given."]}}